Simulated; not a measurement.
{"formula": "HgCd3Cl8", "space_group": "R-3m", "property": "point defect", "of": {"defect": "Cl vacancy", "site": ["Cl", "18h", 0.1641, 0.8359, 0.5838]}, "method": {"name": "r²SCAN+rVV10 supercell at one k-point, searched from several starting structures in PBEsol, corrected for its size, and set against HSE06's band edges", "program": "VASP 6.6.1, with our DFT code for the band edges and the permittivity, and pydefect 0.10.1 for the correction", "known_error": "Seven anion vacancies' levels were 0.6 eV from measured ones on average; formation energies were 0.5 eV off for Schottky and Frenkel pairs, nearly all in halides, and a like calculation of neutral oxygen vacancies was 0.8 eV off."}, "notes": ["The remaining notes are on the crystal's structure and ground state.", "The gap of a halide in r²SCAN+rVV10 is typically 25 to 35% too narrow, by our tests."], "caution": "Some of these results are doubtful; see the notes after them.", "values": {"host_band_gap_eV": 3.78, "stable_charges": [1, -1], "transition_levels": [{"charges": "+1/-1", "above_valence_band_eV": 2.28, "below_conduction_band_eV": 1.5}], "formation_energy_with_fermi_level_at_valence_band_top_eV": {"+1": -0.81, "0": 1.89, "-1": 3.75}, "formation_energy_with_fermi_level_in_mid_gap_eV": 1.08, "growth_for_these_energies": {"chemical_potentials_from_elements_at_0_K_eV": {"Cl": -1.06}, "in_equilibrium_with": ["the phases into which the crystal would decompose, in its place", "solid HgCl₂ from the Materials Project", "solid HgCl from the Materials Project"]}, "capture_of_a_carrier": {"charge_before": 0, "captures": "electron", "zero_phonon_line_eV": 1.92, "relaxation_energy_eV": 1.65, "mean_phonon_energy_meV": 12, "huang_rhys_factor": 139.6, "classical_barrier_to_nonradiative_capture_eV": 0.01, "emission_peak_if_radiative_eV": null, "emission_width_at_300_K_eV": null}}, "structure": {"cell": {"a": 7.7, "c": 17.432}, "sites": [["Hg", "3a", 0, 0, 0], ["Cd", "9e", 0.5, 0, 0], ["Cl", "6c", 0, 0, 0.2511], ["Cl", "18h", 0.1641, 0.8359, 0.5838]], "relaxed_in": "r²SCAN+rVV10", "starting_structure": "a calculated one from the Alexandria database"}, "ground_state": {"method": "r²SCAN+rVV10", "program": "our DFT code", "energy_above_hull_meV_per_atom": 8, "magnetic_order": "none"}, "notes_on_the_results": {"notes": ["Charges from +1 to −1 were calculated, in a supercell of 48 atoms whose images lie 10.6 Å apart. There, at one mean-value k-point, away from Γ, VASP relaxed nine defect structures with PBEsol, and then, with r²SCAN+rVV10, the best at each charge that the defect held. A relaxation stops, often at its first step in the second functional, once it is predicted to gain under 4 meV more in the first or 8 meV in the second, and that gain is counted. One that runs out of steps may have up to 50 meV left. The size correction (after Kumagai and Oba) uses a static permittivity of 4.0 to 8.5 by axis. Of two sites it is on the one that is lowest at a charge of +1, by 0.05 eV in PBEsol. Its other charges were started only there, and on another site its levels may differ.", "Aligned by the mean electrostatic potential, HSE06's valence-band top lies 0.55 eV below r²SCAN+rVV10's, and its conduction-band bottom 0.35 eV above r²SCAN+rVV10's, whose gap is 2.88 eV with the supercell's settings. These values leave out spin–orbit coupling, which narrows the ground state's gap by 0.04 eV. Unless it is said below, a deep level stays put while those edges move, so its depth changes by that edge's shift.", "The level (+1/−1) takes more than one electron at once (negative U), and there the charge 0 lies 0.42 eV higher.", "At a charge of +1, its 2 nearest Cd (at first 2.64 Å away) move about 0.35 Å outwards, and its nearest Hg (at first 2.68 Å away) moves about 0.3 Å outwards. At a charge of −1, one Hg atom nearby moves 2.0 Å towards the site, and then has 2 Cd at 3.00 Å and 5 Cl at 3.26 to 3.55 Å.", "By these energies the crystal can't form from Cl₂ at 1000 K and 1 bar (−1.20 eV for Cl), so, of the growths that its competing phases allow, the one that needs the least of that gas is taken, whether or not it is the best. These energies put the crystal 8 meV per atom above its competing phases of other formulas, which is within the functional's error, so it is taken as level with them, which narrows the chemical potentials' range or fixes them.", "At a charge of 0 the defect can capture an electron from the conduction-band bottom, which frees 1.92 eV. The atoms then move, by 20.2 amu^½ Å in mass-weighted distance, and give 1.65 eV to phonons, so the emission peaks at 0.28 eV. Of that relaxation, 0.21 eV is the correction for the cell's size, mostly for the ions' polarisation beyond it. The motion and its forces are only those within the cell. By the forces that set off that motion, the phonons' mean energy is 12 meV, and so the Huang–Rhys factor is 140. That makes the band 0.33 eV wide at half its height in the cold, and 0.69 eV at 300 K. The two states' parabolas cross 0.01 eV up, which is the classical barrier to capture without light. Any error in HSE06's gap passes into these energies. This capture is at the level (0/−1), 1.86 eV above the valence-band top and 1.92 eV below the conduction-band bottom. That isn't among the levels above, since the state at a charge of 0 misses being stable by 0.42 eV where it comes nearest. In that state, with one unpaired electron and 51% of the atoms' spin on one Hg, its 2 nearest Cd (at first 2.64 Å away) move about 0.3 Å outwards, and its nearest Hg (at first 2.68 Å away) moves about 0.55 Å inwards. Stiff modes rule the phonons' mean energy, so the Huang–Rhys factor is a lower bound. By these energies so much of what the capture frees goes to phonons that it would hardly give light, so its peak and width are only for information. The electron is taken from its band's edge, though by this method it first traps itself in this crystal, by 0.49 eV, which would lower the zero-phonon line by as much. In our tests in GaN, this method's emission peaks were 0.15 to 0.9 eV too low.", "With the Fermi level less than 0.81 eV above the valence-band top, or less than 0.03 eV below the conduction-band bottom, its energy is below zero, so it would form until it had pushed the Fermi level back.", "Only the nearest neighbours are listed, so longer bonds may be left out. HSE06 often makes so wide a gap too narrow, by a few tenths of an eV or, in the widest, by over 2 eV, so levels may lie further from one edge or both than is given, and one just inside the true gap may be missed. The edges' error also passes into the formation energies of charged states, and of those with a shallow or localised carrier."]}, "run_times": {"this_property": ["Our DFT code, r²SCAN single point, 2 runs (12 atoms): 9 s (50 k-points) and 17 s (5×5×5 k-mesh) on 4 vCPUs (Intel Xeon).", "Our DFT code, r²SCAN single point with band energies, 3 runs (12 atoms): from 5 s (50 k-points, bands at 4 k-points) to 10 s (50 k-points, bands at 49 k-points) on 4 vCPUs, summing to 23 s.", "Our DFT code, HSE06 single point with band energies (12 atoms, 50 k-points, bands at 1 k-point): 35 s on 16 vCPUs (AMD EPYC).", "Our DFT code, r²SCAN DFPT Γ-point phonons, permittivity and Born charges with their ground state (12 atoms, 4×4×4 k-mesh, further k-points of its own for the field's response): 29 s on 16 vCPUs (AMD EPYC).", "pydefect, finite-size charge corrections, 10 runs: 2 to 3 s each on 4 vCPUs (AMD EPYC), summing to 23 s.", "Its runs, timed or not, include those on the perfect crystal, and any on an element, but not those behind its hull of competing phases."]}}